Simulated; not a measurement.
{"formula": "NaNiZr2F11", "space_group": "C2/m", "property": "electronic permittivity and Born charges", "method": {"name": "HSE06 perturbation theory, with the ions held, on the structure from r²SCAN+U (U = 2.4 eV on Ni), in its magnetic order and averaged over that order's domains", "program": "dft", "known_error": "In our tests of HSE06 on 15 magnetic insulators, beside four in which it gave no value or didn't finish, the electronic permittivity was typically 6% from the measured one, and no crystal's mean error was much over 10%, except in two compounds of Eu, whose values were 20 and 51% too high."}, "notes": ["The indices and the reflectance, at normal incidence, hold well below the gap and above the vibrations, and the polarisability is by Clausius and Mossotti's relation. A single permittivity is a mean over directions, and the single index and the reflectance follow from the mean electronic permittivity. The principal indices are listed lowest first, and the birefringence is their spread.", "Tensors have x along a and y in the plane of a and b, and a Born tensor is that of the atom at its site's listed position, with a row for each direction of the field. An element's sites are numbered in the structure's order.", "The remaining notes are on the crystal's structure and ground state.", "In our tests on five chlorides and bromides, the gap in r²SCAN with a U was up to 1.5 eV too narrow. We have tested no fluoride, whose gap may be several eV too narrow.", "r²SCAN+U can choose the wrong magnetic order, or give one to a crystal that really has none."], "caution": "Some of these results are doubtful; see the notes after them.", "values": {"electronic_permittivity": 2.16, "refractive_index": 1.47, "principal_refractive_indices": [1.465, 1.47, 1.478], "birefringence": 0.013, "reflectance_below_the_gap": 0.036, "electronic_polarisability_Å3_per_formula_unit": 14.1, "electronic_permittivity_tensor": [[2.15, 0, -0.01], [0, 2.16, 0], [-0.01, 0, 2.18]], "born_charges_e": [{"site": "Na", "mean": 1.17, "tensor": [[1.2, 0, 0.03], [0, 1.23, 0], [0.07, 0, 1.07]]}, {"site": "Ni", "mean": 2.39, "tensor": [[2.4, 0, 0.14], [0, 2.51, 0], [0.04, 0, 2.25]]}, {"site": "Zr", "mean": 4.65, "tensor": [[4.62, 0, -0.22], [0, 4.4, 0], [-0.18, 0, 4.94]]}, {"site": "F1", "mean": -1.27, "tensor": [[-0.99, 0, 0.9], [0, -0.62, 0], [0.91, 0, -2.19]]}, {"site": "F2", "mean": -1.16, "tensor": [[-0.81, 0, 0.51], [0, -0.94, 0], [0.51, 0, -1.73]]}, {"site": "F3", "mean": -1.2, "tensor": [[-2.03, 0, -0.67], [0, -0.63, 0], [-0.67, 0, -0.96]]}, {"site": "F4", "mean": -1.1, "tensor": [[-1.68, 0, -0.49], [0, -0.65, 0], [-0.52, 0, -0.96]]}, {"site": "F5", "mean": -1.17, "tensor": [[-0.71, -0.24, 0.17], [-0.25, -1.87, 0.53], [0.17, 0.46, -0.93]]}]}, "structure": {"cell": {"a": 9.087, "b": 6.686, "c": 7.756, "beta": 116.34}, "sites": [["Na", "2a", 0, 0, 0], ["Ni", "2c", 0, 0, 0.5], ["Zr", "4i", 0.4926, 0, 0.7631], ["F", "2d", 0, 0.5, 0.5], ["F", "4g", 0, 0.3271, 0], ["F", "4i", 0.2443, 0, 0.6497], ["F", "4i", 0.2677, 0, 0.1076], ["F", "8j", 0.0174, 0.203, 0.3145]], "relaxed_in": "r²SCAN+U (U = 2.4 eV on Ni)", "starting_structure": "a measured one from the Crystallography Open Database"}, "ground_state": {"method": "r²SCAN+U", "program": "dft", "energy_above_hull_meV_per_atom": 8, "magnetic_order": "antiferromagnetic"}, "notes_on_the_results": {"notes": ["The structure's stability wasn't tested in HSE06. In r²SCAN+U a vibration at Γ is imaginary, at 66i cm⁻¹."]}, "run_times": {"this_property": ["HSE06 single point (30 atoms, 8 k-points, spin-polarised): 46 s on 16 vCPUs (AMD EPYC).", "HSE06 DFPT permittivity and Born charges with their ground state (30 atoms, 8 k-points, further k-points of its own for the field's response, spin-polarised): 4.7 min on 32 vCPUs (AMD EPYC).", "Together these used 2.7 vCPU-hours."]}}